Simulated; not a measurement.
{"formula": "Ba5In4Sb6", "space_group": "Pmmn", "property": "Bader charges", "method": {"name": "r²SCAN+rVV10, with Bader's analysis of the density", "program": "our DFT code", "known_error": "In our tests on over 100 crystals, our DFT code's and VASP's mean charges of an element differed by 0.01 e in the median, and by about 0.3 e at most, in perchlorates, where our DFT code's match a calculation with all the electrons."}, "notes": ["Sites are numbered by element in the order of the structure's list, and are given only where an element's atoms differ by 0.05 e or more.", "A Bader charge is not an oxidation state: in a salt it's usually smaller, and in an alloy it also counts how the atoms share the space.", "Our own script averages the atoms' charges, and gives any maximum of the density on a bond between two like atoms of a non-metal or metalloid to those atoms.", "The values leave out spin–orbit coupling.", "The remaining notes are on the crystal's structure and ground state.", "Without spin–orbit coupling, a narrow gap in r²SCAN+rVV10 of a compound of Sb, Te, Hg or Tl can be too wide as well as too narrow."], "values": {"mean_charges_e": {"Ba": 1.3, "In": 0.2, "Sb": -1.22}, "charges_of_unlike_sites_e": {"Ba1": 1.4, "Ba2": 1.22, "Ba3": 1.32, "Ba4": 1.23, "Ba5": 1.32, "In1": 0.15, "In2": 0.25, "Sb1": -1.12, "Sb2": -1.35, "Sb3": -1.21, "Sb4": -1.21}, "mean_basin_volumes_Å3": {"Ba": 30.0, "In": 28.4, "Sb": 47.7}}, "structure": {"origin_choice": 2, "cell": {"a": 14.35, "b": 18.44, "c": 8.311}, "sites": [["Ba", "2a", 0.25, 0.25, 0.0721], ["Ba", "2b", 0.25, 0.75, 0.7067], ["Ba", "4e", 0.25, 0.0022, 0.7392], ["Ba", "4f", 0.6004, 0.25, 0.736], ["Ba", "8g", 0.0867, 0.5007, 0.2401], ["In", "8g", 0.0654, 0.6691, 0.8982], ["In", "8g", 0.0954, 0.1722, 0.5667], ["Sb", "4e", 0.25, 0.1167, 0.398], ["Sb", "4e", 0.25, 0.6256, 0.0561], ["Sb", "8g", 0.0782, 0.6172, 0.5766], ["Sb", "8g", 0.0855, 0.1206, 0.9057]], "relaxed_in": "r²SCAN+rVV10", "starting_structure": "a measured one from the Crystallography Open Database"}, "ground_state": {"method": "r²SCAN+rVV10", "program": "our DFT code", "energy_above_hull_meV_per_atom": 0, "magnetic_order": "none"}, "run_times": {"this_property": ["Our DFT code, r²SCAN+rVV10 single point with Bader charges (60 atoms, 24 k-points): 2.7 min on 16 vCPUs (Intel Xeon)."]}}